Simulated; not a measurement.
{"formula": "Ba2CuTeO6", "space_group": "P-1", "property": "a U for most anions' p and metals' d shells, and the gap", "method": {"name": "ACBN0, starting from the crystal as relaxed in r²SCAN", "program": "Octopus 16.4; Quantum ESPRESSO 7.5", "run_in": "PBEsol+U by ACBN0", "as_run": ["Octopus calculated a U, less its J, for each shell below, from its own orbitals and occupations by ACBN0, self-consistently in PBEsol, starting from the ground state's magnetic order, without spin–orbit coupling and with no atom moved."], "by_quantity": ["band gap: PBEsol with ACBN0's U's"], "in_general": "ACBN0 gives most anions' p shells and most metals' filled or filling d shells a U, from their Hartree–Fock energy, self-consistently in PBEsol without spin–orbit coupling. Its orbitals aren't orthogonalised, which can change gaps by 1 eV. A magnet starts from its ground state's order, and its orbitals' states aren't searched. On 67 crystals, four magnetic, our tests missed measured gaps by 0.5 eV on average, and by up to 2.4. Octopus calculates the U's and the bands, and Quantum ESPRESSO checks the gap with the same U's. Our own scripts read the gaps from them.", "caveats": ["These electrons may settle in several states, and Octopus can't search for the lowest, so the gap may be that of a higher one."]}, "notes": ["Octopus calculated a U, less its J, for each shell below, from its own orbitals and occupations by ACBN0, self-consistently in PBEsol, starting from the ground state's magnetic order, without spin–orbit coupling and with no atom moved.", "The band edges were sought on the k-mesh, and at the ground state's own edges and nearest valleys.", "These electrons may settle in several states, and Octopus can't search for the lowest, so the gap may be that of a higher one."], "values": {"band_gap_by_ACBN0_in_eV": 1.11, "mean_U_of_the_most_electronegative_anion's_p_shell_by_ACBN0_in_eV": 5.4}, "structure": {"cell": {"a": 5.722, "b": 5.878, "c": 10.138, "alpha": 74.19, "beta": 88.72, "gamma": 61.06}, "sites": [["Ba", "2i", 0.1278, 0.7388, 0.3772], ["Ba", "2i", 0.2929, 0.4345, 0.8517], ["Cu", "2i", 0.3962, 0.1837, 0.2152], ["Te", "1a", 0, 0, 0], ["Te", "1f", 0.5, 0, 0.5], ["O", "2i", 0.1547, 0.6386, 0.1251], ["O", "2i", 0.1622, 0.0957, 0.1268], ["O", "2i", 0.1665, 0.1998, 0.3757], ["O", "2i", 0.328, 0.8826, 0.9105], ["O", "2i", 0.3709, 0.2756, 0.5931], ["O", "2i", 0.3798, 0.7963, 0.6418]], "relaxed_in": "r²SCAN", "starting_structure": "a calculated one from the Open Quantum Materials Database"}, "notes_on_the_results": {"notes": ["Hubbard U: Cu 3d 1.72, O1 2p 5.39, O2 2p 5.29, O3 2p 5.52, O4 2p 5.19, O5 2p 5.35, O6 2p 5.48, Te1 5p 0.68 and Te2 5p 0.79 eV. No other shell gets one. A state counts towards a U by its share on that shell, so the U is smaller, often by half, where the shell's band mixes with another.", "Band gap: those U's give 1.11 eV (Quantum ESPRESSO, which checks it, gives 1.12 eV). In plain PBEsol, on the same structure, the gap is 0.53 eV.", "Moments in those shells, with the ground state's in atomic spheres after them: Cu 3d 0.54 (0.64) μB."]}, "run_times": {"this_calculation": ["Octopus, PBEsol ACBN0 self-consistent DFT+U ground state with a second run without U (40 atoms, 16 k-points, 36×60×60 real-space grid, spin-polarised): 9.2 h on 60 vCPUs (Intel Xeon)."]}}